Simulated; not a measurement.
{"formula": "RbCmTe4", "space_group": "P4/nbm", "property": "electric field gradients and quadrupole couplings", "method": {"name": "r²SCAN+rVV10", "program": "dft", "known_error": "In our tests on 74 crystals, none a known magnet or with a U, 83 quadrupole couplings lay typically 10% from the measured ones, but small ones can be far off, and in four salts with nearly degenerate d orbitals Fe's Mössbauer splittings were mostly 1.6 to 3 times too large."}, "notes": ["The gradients are for atoms at rest. Vzz is the tensor's principal value of largest size. A coupling is the size of eQVzz/h, for the isotope's tabulated quadrupole moment Q (Stone, IAEA, INDC(NDS)-0833, 2021).", "Spin–orbit coupling is left out, which can move the gradients at and beside Cm and Te. In our tests it moved some heavy elements' by next to nothing, and Bi's in Bi₂Se₃ by over half.", "The gradients are those of the magnetic state, whose order, uneven filling of the orbitals or slight distortion can give a site a gradient or an asymmetry that the structure's symmetry forbids. Where it makes a site's atoms differ, the largest is given. An NQR line leaves out the hyperfine field of that order, which would split it.", "The remaining notes are on the crystal's structure and ground state.", "Nearly all the compounds of Cm from which the hull is built are copies of like elements' compounds, so a missing competing phase is likelier than usual.", "Without spin–orbit coupling, a narrow gap in r²SCAN+rVV10 of a compound of Sb, Te, Hg or Tl can be too wide as well as too narrow.", "r²SCAN+rVV10 can choose the wrong magnetic order, or give one to a crystal that really has none."], "caution": "The crystal's structure or ground state is in some doubt; see the notes after the results.", "values": {"sites": {"Rb": {"Vzz_1e21_V_per_m2": -1.72, "asymmetry": 0.0, "Vzz_axis": "along c", "isotope": "87Rb", "quadrupole_coupling_size_MHz": 5.56, "highest_NQR_line_MHz": 2.78}, "Cm": {"Vzz_1e21_V_per_m2": null}, "Te": {"Vzz_1e21_V_per_m2": 72.1, "asymmetry": 0.19}}}, "structure": {"origin_choice": 2, "cell": {"a": 6.894, "c": 9.008}, "sites": [["Rb", "2a", 0.25, 0.25, 0], ["Cm", "2b", 0.25, 0.25, 0.5], ["Te", "8m", 0.1066, 0.8934, 0.2934]], "relaxed_in": "r²SCAN+rVV10", "starting_structure": "a calculated one, made by putting other elements into a structure from the Materials Project or the Crystallography Open Database, with its cell estimated from like compounds, by learned potentials and a fit to DFT's volumes"}, "ground_state": {"method": "r²SCAN+rVV10", "program": "dft", "energy_above_hull_meV_per_atom": 0, "magnetic_order": "antiferromagnetic"}, "notes_on_the_results": {"notes": ["In 10²¹ V/m², Vzz comes out as +6.21 (asymmetry 0.01) at Cm. That isn't given as a value, since the f shell may be partly filled, and this calculation can't be relied on for which of its orbitals are filled.", "The remaining notes are on the crystal's structure and ground state.", "The ground state's band edges weren't searched for again with spin–orbit coupling, so its gap with that may be too wide."]}, "run_times": {"this_property": ["r²SCAN+rVV10 single point with electric field gradients (24 atoms, 48 k-points, spin-polarised): 92 s on 16 vCPUs (Intel Xeon)."]}}